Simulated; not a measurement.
{"formula": "LaAcS3", "space_group": "Pnma", "property": "orbital make-up of the electronic states", "method": {"name": "r²SCAN+rVV10, with Löwdin's projections of the states", "program": "our DFT code", "known_error": "In our tests on 61 crystals, our DFT code and VASP agreed within 0.05 eV on a centre and 1 point on a share nine times in ten, but another choice of orbitals often changes a share by 10 to 60% of itself, and typically moves a centre by 0.1 eV, or by 0.3 for an early metal's d and 0.7 for a metal's p."}, "notes": ["Our DFT code projects the states on free atoms' orbitals, made orthogonal by Löwdin's method, and our own script averages over energy, so counts and shares are approximate.", "A shell's centre is the mean energy of the middle 80% of its filled states, over all its element's atoms, and its marks are the means around their 10% and 90% points. Its count includes its share of the bonds, so a formally empty shell has one too.", "The shares of the highest filled and the lowest empty state are means over any states that are degenerate with them. Those within 0.3 eV can differ, since a flatter band nearby can outweigh that state.", "The rest of the states lies in shells that aren't named, such as most elements' outer s, or in no orbital, as between the atoms. Most metals' empty p shells aren't projected on, so their neighbours' counts and shares take in part of that weight.", "The d shells of La and Ac are wide enough to take in part of the neighbours' states, so their weight in the filled states can be too high.", "The f shell of La is empty in the free atom, so its count is mixed in from other states, and its weight in the filled states depends much on the projection.", "The f shell of Ac is empty in the free atom, so its count is mixed in from other states, and its weight in the filled states depends much on the projection.", "r²SCAN puts the empty f levels of Ac too low, so their share of the lowest empty states can be too high.", "The values leave out spin–orbit coupling.", "The remaining notes are on the crystal's structure and ground state.", "The gap in r²SCAN+rVV10 is typically 20 to 30% too narrow, by our tests."], "structure": {"cell": {"a": 7.695, "b": 4.25, "c": 16.083}, "sites": [["La", "4c", 0.2332, 0.25, 0.0446], ["Ac", "4c", 0.3537, 0.25, 0.7989], ["S", "4c", 0.1296, 0.25, 0.4383], ["S", "4c", 0.3536, 0.25, 0.2171], ["S", "4c", 0.4875, 0.25, 0.6073]], "relaxed_in": "r²SCAN+rVV10", "starting_structure": "a calculated one from the Alexandria database"}, "values": {"filled_shells": {"La 5d": {"electrons_per_atom": 1.7, "centre_eV": null, "lower_mark_eV": null, "upper_mark_eV": -0.9}, "La 4f": {"electrons_per_atom": 0.2, "centre_eV": -1.15, "lower_mark_eV": -4.4, "upper_mark_eV": -0.4}, "Ac 6d": {"electrons_per_atom": 1.8, "centre_eV": null, "lower_mark_eV": null, "upper_mark_eV": -1.1}, "Ac 5f": {"electrons_per_atom": 0.5, "centre_eV": -2.86, "lower_mark_eV": -11.1, "upper_mark_eV": -0.7}, "S 3p": {"electrons_per_atom": 4.7, "centre_eV": -1.72, "lower_mark_eV": -3.1, "upper_mark_eV": -0.6}}, "shares_within_0.3_eV_of_the_valence_band_top_percent": {"S 3p": 88, "La 5d": 3, "La 4f": 3, "Ac 6d": 2, "Ac 5f": 2, "the rest": 3}, "shares_within_0.3_eV_of_the_conduction_band_bottom_percent": {"Ac 6d": 51, "La 5d": 28, "S 3p": 6, "Ac 5f": 5, "La 4f": 2, "the rest": 8}, "shares_of_the_highest_filled_state_percent": {"S 3p": 89, "Ac 5f": 3, "La 4f": 3, "La 5d": 3, "Ac 6d": 1, "the rest": 2}, "shares_of_the_lowest_empty_state_percent": {"Ac 6d": 55, "La 5d": 28, "Ac 5f": 4, "S 3p": 4, "La 4f": 1, "the rest": 8}}, "ground_state": {"method": "r²SCAN+rVV10", "program": "our DFT code", "energy_above_hull_meV_per_atom": 0, "magnetic_order": "none"}, "notes_on_the_results": {"notes": ["Part of La 5d lies far down, among the s bands, which pull its lower mark down to −11.2 eV, and can pull its centre too, which comes out at −3.01 eV, so neither is given as a value.", "Part of Ac 6d lies far down, among the s bands, which pull its lower mark down to −12.0 eV, and can pull its centre too, which comes out at −3.85 eV, so neither is given as a value.", "Energies are from the valence-band top, and states are counted down to −12 eV, or −17 for La 5d, Ac 6d and S 3p. A shell may have gaps between its marks, so its centre is a mean and needn't be a level. Weight in a distant band can pull a mark far out, and the centre too."]}, "run_times": {"this_property": ["Our DFT code, r²SCAN+rVV10 single point with density of states (20 atoms, 72 k-points, 416-point k-mesh for the density of states): 65 s on 16 vCPUs (AMD EPYC)."]}}